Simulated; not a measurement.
{"formula": "Zn2Si2SbAs3", "space_group": "C2", "property": "infrared spectrum", "method": {"name": "r²SCAN, from the harmonic vibrations at Γ and the Born charges", "program": "dft", "known_error": "In our tests of r²SCAN on 200 measured infrared and Raman lines of 41 crystals, half of the frequencies were within 1.6% and nine in ten within 7%, soft ones worst, but no intensity was compared with a measurement."}, "notes": ["By symmetry, the optical modes are 10A + 11B, seen in both Raman and infrared spectra.", "Only a few kinds of bond are examined in naming a mode's motion, so it may also stretch others.", "The lines are at their harmonic, transverse frequencies. Stability away from Γ wasn't calculated. Intensities are areas, averaged over directions and for a mole of the formula as it's written. A relative one has the largest as 100. Brackets give the direction of the field that is absorbed. Only the main shares of the kinetic energy are given.", "The values leave out spin–orbit coupling."], "caution": "The crystal's structure or ground state is in some doubt; see the notes after the results.", "structure": {"cell": {"a": 12.498, "b": 5.71, "c": 5.738, "beta": 116.67}, "sites": [["Zn", "4c", 0.1306, 0, 0.8673], ["Si", "4c", 0.1291, 0.5255, 0.3906], ["Sb", "2a", 0, 0.2702, 0], ["As", "2b", 0, 0.755, 0.5], ["As", "4c", 0.2499, 0.2658, 0.7359]], "relaxed_in": "r²SCAN", "starting_structure": "a calculated one, made by putting other elements into a structure from the Materials Project or the Crystallography Open Database and relaxing it with the learned potential PET-OMat"}, "values": {"infrared_active_lines": 21, "strongest_line_cm-1": 383, "its_intensity_km_per_mol": 296, "total_intensity_km_per_mol": 1308, "highest_polar_longitudinal_frequency_cm-1": 392, "lines": [{"frequency_cm-1": 74, "symmetry": "A (∥ b)", "relative_intensity": 0, "raman_active": true, "kinetic_energy": "Zn 47%, As 32%, Sb 18%"}, {"frequency_cm-1": 75, "symmetry": "B (⊥ b)", "relative_intensity": 0, "raman_active": true, "kinetic_energy": "Zn 44%, As 31%, Sb 20%"}, {"frequency_cm-1": 104, "symmetry": "B (⊥ b)", "relative_intensity": 0, "raman_active": true, "kinetic_energy": "Zn 36%, Sb 33%, As 21%"}, {"frequency_cm-1": 106, "symmetry": "A (∥ b)", "relative_intensity": 0, "raman_active": true, "kinetic_energy": "Zn 55%, As 26%"}, {"frequency_cm-1": 118, "symmetry": "B (⊥ b)", "relative_intensity": 3, "raman_active": true, "kinetic_energy": "As 44%, Sb 24%, Zn 17%"}, {"frequency_cm-1": 127, "symmetry": "A (∥ b)", "relative_intensity": 3, "raman_active": true, "kinetic_energy": "As 66%, Zn 17%, Si 16%"}, {"frequency_cm-1": 183, "symmetry": "A (∥ b)", "relative_intensity": 2, "raman_active": true, "kinetic_energy": "As 43%, Sb 33%, Zn 24%"}, {"frequency_cm-1": 184, "symmetry": "B (⊥ b)", "relative_intensity": 1, "raman_active": true, "kinetic_energy": "As 60%, Sb 30%"}, {"frequency_cm-1": 191, "symmetry": "B (⊥ b)", "relative_intensity": 24, "raman_active": true, "kinetic_energy": "Zn 60%, As 31%", "motion": "stretches Zn–As"}, {"frequency_cm-1": 199, "symmetry": "A (∥ b)", "relative_intensity": 14, "raman_active": true, "kinetic_energy": "Zn 49%, As 45%"}, {"frequency_cm-1": 207, "symmetry": "B (⊥ b)", "relative_intensity": 3, "raman_active": true, "kinetic_energy": "As 71%, Sb 18%"}, {"frequency_cm-1": 218, "symmetry": "B (⊥ b)", "relative_intensity": 18, "raman_active": true, "kinetic_energy": "As 48%, Zn 37%", "motion": "stretches Zn–As"}, {"frequency_cm-1": 219, "symmetry": "A (∥ b)", "relative_intensity": 25, "raman_active": true, "kinetic_energy": "As 57%, Zn 42%", "motion": "stretches Zn–As"}, {"frequency_cm-1": 228, "symmetry": "A (∥ b)", "relative_intensity": 2, "raman_active": true, "kinetic_energy": "As 54%, Zn 40%", "motion": "stretches Zn–As"}, {"frequency_cm-1": 237, "symmetry": "B (⊥ b)", "relative_intensity": 36, "raman_active": true, "kinetic_energy": "As 61%, Zn 38%", "motion": "stretches Zn–As"}, {"frequency_cm-1": 358, "symmetry": "B (⊥ b)", "relative_intensity": 31, "raman_active": true, "kinetic_energy": "Si 83%", "motion": "stretches Si–As"}, {"frequency_cm-1": 359, "symmetry": "A (∥ b)", "relative_intensity": 10, "raman_active": true, "kinetic_energy": "Si 83%", "motion": "stretches Si–As"}, {"frequency_cm-1": 363, "symmetry": "B (⊥ b)", "relative_intensity": 73, "raman_active": true, "kinetic_energy": "Si 78%, As 21%", "motion": "stretches Si–As"}, {"frequency_cm-1": 377, "symmetry": "A (∥ b)", "relative_intensity": 43, "raman_active": true, "kinetic_energy": "Si 88%", "motion": "stretches Si–As"}, {"frequency_cm-1": 383, "symmetry": "B (⊥ b)", "relative_intensity": 100, "raman_active": true, "kinetic_energy": "Si 80%, As 18%", "motion": "stretches Si–As"}, {"frequency_cm-1": 383, "symmetry": "A (∥ b)", "relative_intensity": 52, "raman_active": true, "kinetic_energy": "Si 86%", "motion": "stretches Si–As"}]}, "ground_state": {"method": "r²SCAN", "program": "dft", "energy_above_hull_meV_per_atom": 32, "magnetic_order": "none"}, "notes_on_the_results": {"notes": ["The Born charges, as means over directions and each element's atoms, are 1.77 for Zn, 1.65 for Si, −1.20 for Sb and −1.88 for As.", "The remaining notes are on the crystal's structure and ground state.", "Without spin–orbit coupling, a narrow gap in r²SCAN of a compound of Sb, Te, Hg or Tl can be too wide as well as too narrow."]}, "run_times": {"this_property": ["r²SCAN DFPT Γ-point phonons, permittivity and Born charges with their ground state (8 atoms, 128 k-points, 432-point k-mesh for the density and further k-points of its own for the field's response): 4.8 min on 16 vCPUs (AMD EPYC)."]}}